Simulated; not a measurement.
{"formula": "C24H16N2", "space_group": "P-1", "property": "effective masses", "method": {"name": "r²SCAN+rVV10 without spin–orbit coupling or phonons, as the bare bands' conductivity masses, averaged over each edge's carriers at 300 K", "program": "The DFT code and BoltzTraP2 26.3.1", "known_error": "We have no test on crystals of molecules, whose masses depend strongly on the functional, and whose real carriers often hop as small polarons."}, "notes": ["A carrier's mass is the harmonic mean over directions.", "The distance to the next band is the least at one k-point, among the states within 0.1 eV of the edge.", "Coordinates of k are in the reciprocal axes of the conventional cell."], "caution": "The crystal's structure or ground state is in some doubt; see the notes after the results.", "structure": {"cell": {"a": 6.644, "b": 7.964, "c": 9.139, "alpha": 81.33, "beta": 70.87, "gamma": 62.6}, "sites": [["C", "2i", 0.0268, 0.2184, 0.371], ["C", "2i", 0.1115, 0.9344, 0.8451], ["C", "2i", 0.1356, 0.9972, 0.0903], ["C", "2i", 0.1881, 0.7994, 0.5859], ["C", "2i", 0.2427, 0.9347, 0.9391], ["C", "2i", 0.2445, 0.8644, 0.6893], ["C", "2i", 0.2849, 0.3264, 0.7737], ["C", "2i", 0.3023, 0.6272, 0.3435], ["C", "2i", 0.3354, 0.4241, 0.8599], ["C", "2i", 0.351, 0.7262, 0.4312], ["C", "2i", 0.4399, 0.251, 0.6303], ["C", "2i", 0.4577, 0.553, 0.1998], ["H", "2i", 0.1238, 0.3078, 0.8184], ["H", "2i", 0.1443, 0.6042, 0.3891], ["H", "2i", 0.2449, 0.9888, 0.1592], ["H", "2i", 0.2129, 0.4832, 0.9718], ["H", "2i", 0.4334, 0.8819, 0.8904], ["H", "2i", 0.3958, 0.1755, 0.5662], ["H", "2i", 0.4234, 0.8517, 0.6541], ["H", "2i", 0.4177, 0.4737, 0.1361], ["N", "2i", 0.197, 0.2402, 0.3385]], "relaxed_in": "r²SCAN+rVV10", "starting_structure": "a measured one from the Crystallography Open Database"}, "values": {"electron_mass_mₑ": 1.6, "electron_masses_by_direction_mₑ": {"along c": 0.62, "at 13° from b": 6.3, "at 10° from the normal to the bc plane": 16}, "electron_density_of_states_mass_mₑ": 3.2, "effective_density_of_conduction_states_at_300_K_per_cm3": 1.4e+20, "conduction_bottom_at": "zone-boundary point k = (0, 0, 0.5)", "distance_to_the_next_conduction_band_eV": 1.16, "hole_mass_mₑ": 2.2, "hole_masses_by_direction_mₑ": {"at 11° from c": 0.87, "at 6° from [1−10]": 6.0, "at 17° from [110]": 25}, "hole_density_of_states_mass_mₑ": 3.9, "effective_density_of_valence_states_at_300_K_per_cm3": 1.9e+20, "valence_top_at": "zone-boundary point k = (0, 0, 0.5)", "distance_to_the_next_valence_band_eV": 0.4}, "ground_state": {"method": "r²SCAN+rVV10", "program": "dft", "energy_above_hull_meV_per_atom": 227, "magnetic_order": "none"}, "notes_on_the_results": {"notes": ["The remaining notes are on the crystal's structure and ground state.", "Its volume ends 8% smaller and its cell's b ends 7% shorter than in the measured structure from which it began. The calculation leaves out thermal and zero-point expansion.", "In our tests on crystals of molecules, so narrow a gap in r²SCAN+rVV10 was typically 25 to 40% narrower than HSE06's, which may itself be too narrow."]}, "run_times": {"this_property": ["r²SCAN+rVV10 single point with band energies, 5 runs (42 atoms, 24 k-points): from 12 s (bands at 85 k-points) to 31 s (bands at 320 k-points) on 16 vCPUs, summing to 1.9 min.", "BoltzTraP2, band interpolation and Boltzmann transport (42 atoms, 3 bands, 622 irreducible k-points): 9 s on 4 vCPUs (AMD EPYC).", "Together these used 32 vCPU-minutes."]}}